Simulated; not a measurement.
{"fragment": "CF3CO", "formula": "C2OF3", "face": "Rh(211)", "about": "Part of a network of reactions for the thermal atomic layer deposition of Rh on itself. The slab was cut from the crystal at rev-vdW-DF2's lattice (a = 3.811 Å), and is 8.4 Å thick, with its lowest 50% of atoms held. It has (111) terraces three atoms wide, between (100) steps. In rev-vdW-DF2's tests of this slab with Cl, CO and an adatom, a finer k-mesh than the energies' moved an energy of adsorption by up to 0.02 eV (1.3%), a wider cell (where the site was the same) by 0.006 eV (0.4%), and more held layers by 0.03 eV (1.7%), where the percentages are of those energies' mean size. The clean slab has no moment in rev-vdW-DF2, but r²SCAN+rVV10 has a magnetic state that is 2 meV an atom lower, which isn't used.", "method": "Plane-wave PAW DFT. rev-vdW-DF2 made the structures and vibrations, from starts that learned potentials proposed, and r²SCAN+rVV10, optB88-vdW and RPBE are single points on those structures. optB88-vdW is close kin to rev-vdW-DF2, so their agreement shows little, and RPBE has no dispersion, so it binds large fragments too weakly. A star marks what is adsorbed. Each fragment is alone in its cell on a clean face, where a film that grows is crowded and rough. Energies are electronic, with no zero-point energy unless they say so. The slab is Rh72, with its lowest 36 atoms held, in a cell of 1.07 nm² by 25 Å, with a dipole correction. Its k-mesh is 2×2 shifted for structures and 3×3 for energies, which are extrapolated from a Gaussian smearing of 0.2 eV. Each energy had a search for lower electronic states. rev-vdW-DF2's also tested for a magnet, and the other methods have spin only where it found one. Free molecules and solids were relaxed in rev-vdW-DF2 too, in cells and meshes of their own, and each method has one cutoff for them and the slab. Atoms count as bonded within 1.22 times the sum of their covalent radii plus 0.1 Å, and hollows of different stacking aren't told apart. Wavenumbers are with the slab held still, so by the reduced mass the stretch of a bond to one of its atoms is too low, by up to about half where that atom is much the lighter.", "search": "The learned potential PET-MAD relaxed 112 starts, which were made by docking it at random sites. It then tried 96 changes to the lowest. Another learned potential relaxed 144 more starts. DFT relaxed 5 of the proposed structures.", "known_errors": ["Against 9 binding energies of H, O and small molecules on Ru, Rh and Ir, derived from measurements, the mean absolute error was 0.33 eV (29% of the mean size) in rev-vdW-DF2, 0.49 (43%) in r²SCAN+rVV10, 0.33 (29%) in optB88-vdW and 0.29 (25%) in RPBE. In rev-vdW-DF2, all of them were too strong. RPBE's error is mostly that of NH₃ and two alkanes, which it binds too weakly or not at all. In rev-vdW-DF2, 7 differences between them of over 0.2 eV (0.61 on average) were 25% off, and 100% had the right sign. So rev-vdW-DF2 missed our pass mark (0.2 eV and 25%, with differences under 50% off and 85% right in sign). Trends between faces are barely tested. No measured case had a halogen, a precursor or a large ligand, or was on Mo or a compound.", "A random 75 early fragments were searched again, about three times as hard and from another seed. In rev-vdW-DF2 that found a state over 0.1 eV lower (3% of a mean formation energy) in 6 of them, by at most 0.8 eV. The larger ones among them had had about 50 to 65 starts on PET-MAD, where later ones have 112."], "formation_energy_eV": {"reaction": "H2O(g) + 2 CH4(g) + 3 HF(g) → CF3CO* + 6.5 H2(g)", "rev-vdW-DF2": 3.46, "r²SCAN+rVV10": 3.53, "optB88-vdW": 3.33, "RPBE": 4.9, "range": "1.57 eV, 41% of their mean size (0.20 eV without RPBE)", "signs": "agree"}, "in_rev-vdW-DF2": {"bonded": "O to 1 Rh; C to 2 Rh", "bonds_to_the_slab_Å": {"O1–Rh(s)": [2.04], "C2–Rh(s)": [2.05, 2.09]}, "own_bonds_Å": {"O1–C2": 1.31, "C2–C3": 1.54, "C3–F4": 1.35, "C3–F5": 1.35, "C3–F6": 1.36}, "bader_charge_e": -0.58, "bader_charges_e": {"O1": -0.96, "C2": 0.5, "C3": 1.76, "F4": -0.62, "F5": -0.62, "F6": -0.65}, "work_function_eV": {"clean": 5.15, "with_it": 5.57}, "d_band_centre_of_the_bonded_atoms_when_clean_eV": -1.69, "largest_move_of_a_slab_atom_Å": 0.12, "wavenumbers_cm-1": "33 51 74 113 156 211 230 380 451 467 544 567 690 867 1075 1083 1151 1191", "poses_and_their_eV_above_it_on_the_structures_mesh": [["O to 1 Rh; C to 1 Rh", -0.01], ["O to 1 Rh; C to 2 Rh", 0.0], ["O to 2 Rh; C to 2 Rh", 0.01]], "structure_Å": "O1 0.00 0.00 1.74; C2 0.16 -1.20 1.24; C3 0.15 -2.28 2.34; F4 1.02 -1.97 3.33; F5 -1.08 -2.39 2.88; F6 0.50 -3.51 1.87; Rh(s) -0.36 1.08 0.04; Rh(s) -0.66 -1.53 -0.61; Rh(s) 1.82 -0.74 0.05"}, "run_times": ["a search for a fragment's poses with the learned potential PET-MAD (78 atoms): 486 s on 16 vCPUs (AMD EPYC).", "relaxations with a learned potential, and not DFT (78 atoms): 23 s on one shared H100.", "rev-vdW-DF2 relaxation of a slab, 6 runs (72 to 78 atoms): 34 to 486 s each on 16 vCPUs (AMD EPYC, Intel Xeon).", "rev-vdW-DF2 single point on a slab, with a search for lower electronic states, 4 runs (72 to 78 atoms): 25 to 1,159 s each on 16 vCPUs (AMD EPYC, Intel Xeon).", "r²SCAN+rVV10 single point on a slab, with a search for lower electronic states, 2 runs (72 to 78 atoms): 122 to 222 s each on 16 vCPUs (AMD EPYC, Intel Xeon).", "optB88-vdW single point on a slab, with a search for lower electronic states, 2 runs (72 to 78 atoms): 38 to 76 s each on 16 vCPUs (AMD EPYC, Intel Xeon).", "RPBE single point on a slab, with a search for lower electronic states, 2 runs (72 to 78 atoms): 29 to 52 s each on 16 vCPUs (AMD EPYC).", "rev-vdW-DF2 force constants of an adsorbate by finite differences in the DFT code (78 atoms): 751 s on 16 vCPUs (AMD EPYC)."]}